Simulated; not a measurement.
{"formula": "KMnP", "space_group": "P4/nmm", "property": "relaxed structure and formation energy", "method": {"name": "r²SCAN", "program": "dft", "known_error": "On compounds other than oxides and halides in our tests, it missed measured formation enthalpies by 0.06 eV per atom and volumes by 1.6% on average. Its competing phases and elements may have used any of our builds. Put on one zero, their energies agreed within 0.13 meV per atom in nine of ten, but about one magnetic run in fifty ended in another state."}, "notes": ["The hull is built from a list of measured and predicted phases of these elements, in the same method. Most of those were relaxed by a learned potential and then loosely by DFT, which in a few left the potential's cell as it was.", "In our tests the cohesive energies of 22 transition metals missed by 0.4 eV per atom on average, and a compound carries its elements' errors in proportion.", "The formation energy is relative to bcc K, antiferromagnetic δ-Mn (lower in r²SCAN than its usual form) and black P (measured enthalpies usually start from red P or else from white P, which lies higher).", "Our list of phases has no other structure of this formula, so none was compared.", "Its gap is called direct or indirect in the zone of the magnetic cell, which is twice as large as the crystal's primitive cell and folds its bands.", "r²SCAN can choose the wrong magnetic order, or give one to a crystal that really has none."], "caution": "Some of these results are doubtful; see the notes after them.", "structure": {"origin_choice": 2, "cell": {"a": 4.215, "c": 7.688}, "sites": [["K", "2c", 0.25, 0.25, 0.3531], ["Mn", "2a", 0.75, 0.25, 0], ["P", "2c", 0.25, 0.25, 0.8256]], "relaxed_in": "r²SCAN", "before_relaxation": {"source": "a measured one from the Crystallography Open Database", "space_group": "P4/nmm", "origin_choice": 2, "cell": {"a": 4.235, "c": 7.617}, "sites": [["K", "2c", 0.25, 0.25, 0.356], ["Mn", "2a", 0.75, 0.25, 0], ["P", "2c", 0.25, 0.25, 0.818]]}}, "values": {"formation_energy_eV_per_atom": -0.698, "energy_above_hull_meV_per_atom": 0, "cohesive_energy_eV_per_atom": 3.19, "band_gap_eV": 1.25, "gap_is_direct": false, "least_direct_gap_eV": 1.4, "density_g_per_cm3": 3.04, "volume_Å3_per_atom": 22.77, "magnetic_order": "antiferromagnetic", "kind_of_order_is_decided_in_this_method": true, "net_moment_μB_per_formula_unit": 0.0, "dimensions_of_bonding": 3, "is_polar": false, "nearest_neighbours_Å": {"Mn–P": 2.5, "K–P": 3.28}, "neighbours": {"K": "5 P (4 at 3.28 and 1 at 3.63 Å) and 4 Mn at 3.44 Å [1 more P at 4.06 Å]", "Mn": "4 P at 2.50 Å and 4 Mn at 2.98 Å [MnP₄ tetrahedron, angles 107 to 115°]", "P": "4 Mn at 2.50 Å and 5 K (4 at 3.28 and 1 at 3.63 Å)"}, "shortest_distances_of_other_pairs_Å": {"K–K": 3.74}, "lowest_mixture_of_other_formulas": [{"formula": "KMn2P2", "space_group": "I4/mmm", "share_of_atoms": 0.833, "formation_energy_eV_per_atom": -0.678, "structure_is_by_analogy": true}, {"formula": "K", "share_of_atoms": 0.167}], "energy_above_that_mixture_meV_per_atom": -133}, "measured": ["The calculation began from the structure of COD 1521902 (Zeitschrift für anorganische und allgemeine Chemie 625, 31, 1999).", "Measured: volume 23.36 Å³/atom (diffraction).", "Measured: volume 22.77 Å³/atom (diffraction)."], "notes_on_the_results": {"notes": ["DFT reaches this structure both by itself and after a learned potential has taken the relaxation's first steps. No distortion of lower symmetry was looked for, except any that an order of spins or orbitals brings, so the crystal may be unstable against one.", "Through its 4 P, Mn shares edges with 4 Mn, and corners with 4 Mn (Mn–P–Mn 115°). That count leaves out K.", "Without a U, the gap in r²SCAN of a compound with moments on an open d shell can be several times too narrow."]}, "run_times": {"relaxation_and_ground_state": ["The learned potential PET-OMat, first guess at the structure, which DFT may not use (6 atoms): 11 s on 4 vCPUs (AMD EPYC).", "r²SCAN single point, 11 runs (spin-polarised): from 7 s (6 atoms, 64 k-points) to 19 s (6 atoms, 640 k-points) on 4 vCPUs (AMD EPYC), summing to 1.9 min.", "r²SCAN single point, 4 runs (12 atoms, spin-polarised, light settings): from 6 s (147 k-points) to 9 s (192 k-points) on 16 vCPUs (AMD EPYC), summing to 31 s.", "r²SCAN relaxation, 2 runs (6 atoms, 294 k-points, spin-polarised): 7 s (2 steps) and 9 s (8 steps) on 16 vCPUs (AMD EPYC).", "r²SCAN relaxation, 2 runs (spin-polarised, 6 steps): 13 s (6 atoms, 100 k-points) and 14 s (12 atoms, 32 k-points) on 4 vCPUs (AMD EPYC).", "r²SCAN single point with band energies, 2 runs (12 atoms, 243 k-points, spin-polarised): 6 s (bands at 16 k-points) and 11 s (bands at 44 k-points) on 16 vCPUs (AMD EPYC).", "Together these used 27 vCPU-minutes."]}}